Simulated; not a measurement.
{"formula": "NbNi3Au2", "space_group": "Cmmm", "property": "relaxed structure and formation energy", "method": {"name": "r²SCAN", "program": "our DFT code", "known_error": "On alloys and other crystals with few anions or none in our tests, it missed measured formation enthalpies by 0.05 eV per atom and volumes by 1.5% on average. Its competing phases and elements may have used any of our builds. Put on one zero, their energies agreed within 0.13 meV per atom in nine of ten, but about one magnetic run in fifty ended in another state."}, "notes": ["A learned potential took the relaxation's first steps, and DFT finished it. No distortion of lower symmetry was looked for, except any that an order of spins or orbitals brings, so the crystal may be unstable against one.", "The values with spin–orbit coupling rest on a further run, with no atom moved. All the others leave it out. In our tests on six compounds, our DFT code and VASP differed by 0.01 eV per atom on average in the coupling's effect on the formation energy.", "The hull is built from a list of measured and predicted phases of these elements, in the same method. Most of those were relaxed by a learned potential and then loosely by DFT, which in a few left the potential's cell as it was.", "In our tests the cohesive energies of 22 transition metals missed by 0.4 eV per atom on average, and a compound carries its elements' errors in proportion.", "The states at the Fermi level are averaged over about 0.1 eV.", "A label such as Ni1 counts that element's sites, in the structure's order.", "The formation energy is relative to bcc Nb, ferromagnetic fcc Ni and fcc Au.", "Our list of phases has no other structure of this formula, so none was compared."], "values": {"formation_energy_eV_per_atom": -0.095, "energy_above_hull_meV_per_atom": 94, "cohesive_energy_eV_per_atom": 4.63, "band_gap_eV": 0.0, "states_at_fermi_level_per_eV_per_atom": 0.57, "unenhanced_sommerfeld_coefficient_mJ_per_K2_per_mol_of_atoms": 1.33, "density_g_per_cm3": 13.21, "volume_Å3_per_atom": 13.88, "magnetic_order": "none", "formation_energy_with_spin_orbit_eV_per_atom": -0.119, "band_gap_with_spin_orbit_eV": 0.0, "states_at_fermi_level_with_spin_orbit_per_eV_per_atom": 0.57, "dimensions_of_bonding": 3, "is_polar": false, "nearest_neighbours_Å": {"Nb–Ni": 2.56, "Ni–Au": 2.65}, "neighbours": {"Nb": "8 Ni (4 at 2.56 and 4 at 2.65 Å) and 4 Au at 2.78 Å [cuboctahedron]", "Ni1": "4 Nb at 2.65 Å, 4 Au at 2.65 Å and 4 Ni at 2.70 Å [cuboctahedron]", "Ni2": "2 Nb at 2.56 Å, 6 Au (4 at 2.65 and 2 at 2.79 Å) and 4 Ni (2 at 2.70 and 2 at 3.01 Å) [cuboctahedron]", "Au": "8 Ni (6 at 2.65 and 2 at 2.79 Å), 2 Nb at 2.78 Å and 2 Au at 2.83 Å [cuboctahedron]"}, "shortest_distances_of_other_pairs_Å": {"Nb–Nb": 3.55}, "lowest_mixture_of_other_formulas": [{"formula": "NbNi4Au", "space_group": "F-43m", "share_of_atoms": 0.75, "formation_energy_eV_per_atom": -0.224, "structure_is_from": "Alexandria"}, {"formula": "NbAu2", "space_group": "P6/mmm", "share_of_atoms": 0.125, "formation_energy_eV_per_atom": -0.168, "structure_is_from": "the Materials Project"}, {"formula": "Au", "share_of_atoms": 0.125}], "energy_above_that_mixture_meV_per_atom": 94}, "structure": {"cell": {"a": 3.931, "b": 11.95, "c": 3.547}, "sites": [["Nb", "2a", 0, 0, 0], ["Ni", "2c", 0.5, 0, 0.5], ["Ni", "4j", 0, 0.1547, 0.5], ["Au", "4i", 0, 0.3349, 0]], "relaxed_in": "r²SCAN", "before_relaxation": {"source": "a calculated one from the Alexandria database", "space_group": "Cmmm", "cell": {"a": 3.971, "b": 12.107, "c": 3.588}, "sites": [["Nb", "2a", 0, 0, 0], ["Ni", "2c", 0.5, 0, 0.5], ["Ni", "4j", 0, 0.1549, 0.5], ["Au", "4i", 0, 0.3349, 0]]}}, "notes_on_the_results": {"notes": ["No lower state came from starting with parallel or opposed spins."]}, "run_times": {"relaxation_and_ground_state": ["The learned potential PET-OMat, first guess at the structure, which DFT may not use (6 atoms): 7 s on 4 vCPUs (AMD EPYC).", "Our DFT code, r²SCAN single point, 13 runs: from 9 s (6 atoms, 378 k-points, light settings) to 50 s (12 atoms, 200 k-points, spin-polarised, light settings) on 4 vCPUs (Intel Xeon), summing to 4.7 min.", "Our DFT code, r²SCAN single point (12 atoms, 240 k-points, spin-polarised, light settings): 13 s on 16 vCPUs (AMD EPYC).", "Our DFT code, r²SCAN relaxation (6 atoms, 448 k-points, 6 steps): 19 s on 4 vCPUs (Intel Xeon).", "Our DFT code, r²SCAN single point with band energies (6 atoms, 576 k-points, bands at 415 k-points): 8 s on 16 vCPUs (AMD EPYC).", "Our DFT code, r²SCAN single point with density of states (6 atoms, 256 k-points, 2,048-point k-mesh for the density of states): 30 s on 4 vCPUs (Intel Xeon).", "Our DFT code, r²SCAN+SOC single point with density of states (6 atoms, 256 k-points, 2,048-point k-mesh for the density of states): 17 s on 16 vCPUs (AMD EPYC).", "Together these used 33 vCPU-minutes."]}}